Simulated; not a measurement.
{"formula": "CaGdON", "space_group": "P4/mmm", "property": "band gap", "method": {"name": "HSE06, without phonons or spin–orbit coupling", "program": "dft", "known_error": "In our tests on 27 semiconductors to which it gave under 1 eV, HSE06 missed the measured gap by 0.2 eV on average."}, "notes": ["HSE06 with spin–orbit coupling isn't set up here for magnets.", "The remaining notes are on the crystal's structure and ground state.", "r²SCAN can choose the wrong magnetic order, or give one to a crystal that really has none."], "caution": "The crystal's structure or ground state is in some doubt; see the notes after the results.", "structure": {"cell": {"a": 3.464, "c": 4.906}, "sites": [["Ca", "1a", 0, 0, 0], ["Gd", "1d", 0.5, 0.5, 0.5], ["O", "1c", 0.5, 0.5, 0], ["N", "1b", 0, 0, 0.5]], "relaxed_in": "r²SCAN", "starting_structure": "a calculated one from the Open Quantum Materials Database"}, "values": {"band_gap_eV": 0.81, "gap_type": "direct", "valence_top_at": "Γ", "conduction_bottom_at": "Γ", "least_direct_gap_eV": 0.81, "band_gap_with_spin_orbit_eV": null}, "ground_state": {"method": "r²SCAN", "program": "dft", "energy_above_hull_meV_per_atom": 50, "band_gap_eV": 0.2, "magnetic_order": "ferromagnetic", "kind_of_order_is_decided_in_this_method": false}, "notes_on_the_results": {"notes": ["Both edges belong to the majority spin.", "The remaining notes are on the crystal's structure and ground state.", "The magnetic order is undecided, since the lowest states are too close to rank with confidence.", "The gap depends on the order: in r²SCAN and on the same k-points, another state, with opposed spins and no net moment, has a gap that is 0.24 eV wider."]}, "run_times": {"this_property": ["HSE06 single point with band energies, 3 runs (4 atoms, 108 k-points, spin-polarised): from 4 s (bands at 1 k-point) to 9 s (bands at 3 k-points) on 16 vCPUs, summing to 21 s.", "PBEsol+U single point, 2 runs (4 atoms, 75 k-points, spin-polarised): 4 to 6 s each on 4 vCPUs (Intel Xeon).", "PBEsol+U search for the lowest filling of the orbitals (4 atoms, 75 k-points, spin-polarised, light settings): 3 s on 4 vCPUs (Intel Xeon).", "Together these used 6.5 vCPU-minutes."]}}